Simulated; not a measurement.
{"formula": "Ni5Si3", "space_group": "P6_3/mcm", "property": "electric field gradients and quadrupole couplings", "method": {"name": "r²SCAN", "program": "our DFT code", "known_error": "In our tests on 74 crystals, 83 quadrupole couplings of various elements lay typically 10% from the measured ones, and within 25% four times in five, though small ones can be far off."}, "notes": ["The gradients are for atoms at rest. Vzz is the tensor's principal value of largest size. A coupling is the size of eQVzz/h, for the isotope's tabulated quadrupole moment Q (Stone, IAEA, INDC(NDS)-0833, 2021). A site's number counts its element's sites in the structure's order."], "caution": "Some of these results are doubtful; see the notes after them.", "structure": {"cell": {"a": 6.635, "c": 4.665}, "sites": [["Ni", "4d", "1/3", "2/3", 0], ["Ni", "6g", 0.2613, 0, 0.25], ["Si", "6g", 0.612, 0, 0.25]], "relaxed_in": "r²SCAN", "starting_structure": "a calculated one, made by putting other elements into a structure from the Materials Project or the Crystallography Open Database and relaxing it with the learned potential PET-OMat"}, "values": {"sites": {"Ni1": {"Vzz_1e21_V_per_m2": -5.83, "asymmetry": 0.0, "Vzz_axis": "along c (towards a neighbouring Ni)", "isotope": "61Ni", "quadrupole_coupling_size_MHz": 22.9, "highest_NQR_line_MHz": 11.4}, "Ni2": {"Vzz_1e21_V_per_m2": -1.41, "asymmetry": 0.8, "Vzz_axis": "along c", "isotope": "61Ni", "quadrupole_coupling_size_MHz": 5.51, "highest_NQR_line_MHz": 3.04}, "Si": {"Vzz_1e21_V_per_m2": 3.17, "asymmetry": 0.24}}}, "ground_state": {"method": "r²SCAN", "program": "our DFT code", "energy_above_hull_meV_per_atom": 38, "magnetic_order": "none"}, "notes_on_the_results": {"notes": ["By Löwdin's projections, Ni1's d orbitals hold 8.92 electrons, and dxy + dx²−y² − (dxz + dyz)/2 − dz² is −0.04, with z along the axis of Vzz; Ni2's d orbitals hold 8.94 electrons, and dxy + dx²−y² − (dxz + dyz)/2 − dz² is −0.06, with z along the axis of Vzz. These counts move charge from anions to cations, so they compare only between sites with like neighbours, and to about 0.03 electron. A positive imbalance makes Vzz more positive, but uneven p orbitals, which aren't counted, often outweigh it.", "The gradient at Ni1 and Ni2 is less sure than the known error says. In our repeats of gradients over 0.3 × 10²¹ V/m² that passed our other checks, our DFT code's and VASP's sizes differed by over a quarter at 17 of 48 sites of Ni and 12 of 44 of Ir, against 4% of all others.", "At Si, a coarser mesh of k-points may change the gradient by up to a quarter, or by 0.04 × 10²¹ V/m² where it is small.", "Where the asymmetry is near 1, Vzz's sign and axis say little.", "The remaining notes are on the crystal's structure and ground state.", "Another structure of this formula, one built by analogy with a form of Ni₅Ge₃, in space group C2/c, lies 10 meV per atom below the crystal."]}, "run_times": {"this_property": ["Our DFT code, r²SCAN single point with electric field gradients (16 atoms, 1,400 k-points): 17 s on 16 vCPUs (AMD EPYC).", "Our DFT code, r²SCAN single point with electric field gradients (16 atoms, 704 k-points): 30 s on 4 vCPUs (AMD EPYC).", "Our DFT code, r²SCAN single point (16 atoms, 704 k-points): 43 s on 4 vCPUs (AMD EPYC).", "Together these used 9.4 vCPU-minutes."]}}